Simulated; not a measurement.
{"formula": "Ni3Rh2", "space_group": "R-3m", "property": "optical response and colour of a metal", "method": {"name": "r²SCAN", "program": "dft", "known_error": "In our tests on 21 metals, its reflectance near 633 nm missed the measured one by 4 percentage points in the median, but by 19 to 28 in copper, TiN and AuAl₂, and in an earlier test by 38 in VN."}, "notes": ["The spectrum is that of independent particles, without local fields or spin–orbit coupling. The free electrons' damping isn't calculated, but taken as 0.1 eV. The transitions between bands are smeared by 0.1 eV, and their lifetimes, which would smooth peaks and dips, are left out.", "A reflectance is a flat surface's at normal incidence, and the colour is that of its mirror reflection in daylight. They and ε are means over polarisations. The film is free-standing and has that mean ε, and the sunlight is AM1.5G. The sphere is far smaller than the wavelength, and a value for a range is a mean over photon energy.", "These are the figures of the magnetic order that is given, and can change much with that order. The plasma energy and colour can be far off if the moments are false.", "The lowest plasmon is taken as the first energy at which ε₁ rises through zero with an ε₂ under 2, or under 5 if that zero is sharp.", "The remaining notes are on the crystal's structure and ground state.", "r²SCAN can give a metal moments that are too large, or that the real one lacks, and can choose the wrong order."], "values": {"unscreened_plasma_energy_of_free_electrons_eV": 6.82, "least_unscreened_plasma_energy_over_polarisations_eV": 5.7, "polarisation_of_plasmon_and_onset": "across c", "lowest_plasmon_eV": null, "interband_onset_eV": null, "reflectance_percent": {"450 nm": 74, "550 nm": 73, "633 nm": 73, "650 nm": 73}, "permittivity_at_633_nm": {"ε1": -19, "ε2": 28}, "interband_ε2": {"0.5 eV": 117, "0.75 eV": 73, "1 eV": 54, "1.25 eV": 45, "1.5 eV": 37, "2 eV": 27, "3 eV": 12, "5 eV": 4.9}, "plasmonic_quality_−ε1/ε2_at_633_nm": 0.69, "colour_CIELAB": {"L*": 88, "a*": 0, "b*": -1, "C*": 1}, "sunlight_absorbed_by_an_opaque_piece_percent": 23, "daylight_through_a_10_nm_film_percent": 14, "width_of_hyperbolic_range_eV": 0.0, "absorption_of_a_small_sphere_in_water_um2_per_um3": {"400 to 700 nm": 9.8, "700 to 1350 nm": 2.5}, "mean_interband_ε2_from_800_to_2500_nm": 61}, "structure": {"cell": {"a": 2.603, "c": 31.073}, "sites": [["Ni", "3a", 0, 0, 0], ["Ni", "6c", 0, 0, 0.198], ["Rh", "6c", 0, 0, 0.401]], "relaxed_in": "r²SCAN", "starting_structure": "a calculated one from the Alexandria database"}, "ground_state": {"method": "r²SCAN", "program": "dft", "energy_above_hull_meV_per_atom": 43, "magnetic_order": "ferromagnetic"}, "notes_on_the_results": {"notes": ["The free electrons' plasma energy is 6.82 eV (7.3 across c and 5.7 along c). The plasmon is given for light polarised across c, where the crystal conducts best. That polarisation's ε₁ first rises through zero at 9.10 eV, but with an ε₂ of 2.4 that is too damped to count as a plasmon. With such a loss a zero counts only if its width is under a fifth of its energy, and this one's width is more than that energy. That polarisation has no plasmon up to 24 eV.", "For light polarised across c, the ε₂ of the transitions between bands is already over 1 at 0.3 eV, the lowest energy that is looked at, so no onset is given.", "At 633 nm, depending on the polarisation, it reflects 74% across c and 71% along c, a contrast of 3 points.", "The absorption of a small sphere of it in water has no strong, clear peak between 0.5 and 5 eV, but rises to 108 μm² per μm³ by 5 eV. The sphere's plasmon needs ε₁ near −3.5 and a small ε₂.", "The remaining notes are on the crystal's structure and ground state.", "Another structure of this formula, one from Alexandria in space group Immm, lies 25 meV per atom below the crystal."]}, "run_times": {"this_property": ["r²SCAN single point with independent-particle optics (5 atoms, 1,600 k-points, 96 bands, k·p interpolation between the k-points, spin-polarised): 75 s on 4 vCPUs (AMD EPYC)."]}}